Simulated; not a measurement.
{"material": "amorphous In₆₈Sn₂₃Si₉ oxide", "nominal_atomic_percent": {"In": 25.56, "O": 62.41, "Si": 3.38, "Sn": 8.65}, "how_its_cells_were_made": "The learned potential PET-MAD-S 1.6 cooled 6 melts of about 102 atoms (starting temperature 3500 to 4200 K) at 76 to 93 K/ps, with its pressure corrected to DFT's, to 45% of their starting temperature, and then to 300 K in a few ps. VASP, in r²SCAN+rVV10 without spin, then relaxed each glass's atoms and volume at 0 K. Springs kept the hot anions from pairing. So fast a quench leaves more disorder than a real glass has, and the composition may really crystallise or unmix.", "cell": "Number 1 of 6. One cell's values scatter about the glass's.", "atoms_in_the_cell": {"In": 26, "O": 63, "Si": 3, "Sn": 9}, "structure": {"method": "A learned potential's quench, last relaxed in r²SCAN+rVV10 by our DFT code.", "cubic_cell_side_angstrom": 10.97, "positions_angstrom": {"In": [[4.23, 1.83, 8.27], [3.77, 2.96, 4.95], [0.05, 6.99, 9.3], [7.13, 3.49, 2.49], [6.32, 10.03, 6.78], [1.43, 7.65, 4.29], [8.36, 8.97, 0.68], [0.86, 8.86, 1.43], [6.95, 0.13, 10.3], [0.99, 1.96, 7.09], [2.92, 10.7, 6.13], [10.02, 1.0, 0.92], [1.92, 0.89, 3.19], [10.12, 3.01, 4.0], [5.72, 0.71, 3.93], [4.38, 2.57, 0.85], [6.39, 6.15, 0.8], [1.4, 4.91, 6.59], [9.65, 4.43, 8.08], [2.67, 6.49, 0.42], [6.9, 3.45, 9.73], [8.86, 6.72, 2.94], [1.64, 9.97, 9.53], [7.43, 6.83, 8.64], [4.51, 5.2, 8.48], [10.45, 10.62, 4.55]], "O": [[2.23, 0.51, 8.12], [10.8, 4.51, 2.61], [10.85, 3.5, 5.99], [8.21, 3.98, 4.31], [4.57, 7.16, 3.75], [4.6, 7.1, 0.23], [3.25, 2.51, 10.0], [2.94, 9.14, 1.19], [9.2, 6.12, 9.42], [1.03, 9.56, 3.44], [0.27, 2.64, 0.29], [3.91, 4.54, 3.54], [0.71, 3.7, 8.44], [9.92, 9.3, 5.99], [5.66, 3.57, 7.78], [3.14, 5.98, 7.08], [1.86, 2.91, 3.8], [7.12, 7.96, 2.16], [1.16, 0.62, 5.41], [8.11, 0.03, 1.14], [5.13, 10.14, 0.26], [10.79, 6.28, 7.23], [2.28, 8.69, 5.95], [9.17, 1.32, 5.14], [8.94, 3.45, 9.91], [3.35, 8.89, 8.75], [0.41, 5.31, 10.8], [8.94, 2.71, 1.77], [1.8, 5.67, 4.73], [8.15, 8.36, 7.43], [10.17, 0.97, 7.63], [6.32, 5.41, 9.63], [1.39, 7.93, 10.53], [6.07, 9.89, 8.82], [5.86, 2.58, 5.04], [8.41, 5.44, 1.35], [0.52, 10.6, 0.25], [5.77, 1.73, 9.9], [6.93, 10.19, 4.68], [10.35, 6.98, 4.4], [1.78, 6.74, 2.3], [2.88, 3.06, 6.82], [7.0, 7.9, 10.46], [5.06, 8.73, 5.8], [8.11, 5.54, 6.88], [4.93, 9.91, 2.88], [2.82, 5.31, 9.65], [9.92, 8.08, 1.62], [3.36, 0.73, 1.6], [10.79, 1.04, 2.95], [3.65, 0.86, 4.43], [4.74, 0.47, 6.83], [5.29, 7.25, 8.21], [5.79, 1.91, 2.29], [8.27, 2.89, 7.16], [7.91, 0.27, 7.27], [8.82, 10.18, 9.79], [6.27, 5.42, 2.88], [5.99, 3.95, 0.67], [5.51, 5.31, 5.47], [2.7, 4.17, 1.14], [7.71, 7.36, 4.67], [0.12, 8.98, 8.48]], "Si": [[4.08, 10.2, 1.52], [8.87, 1.45, 6.72], [5.06, 5.64, 3.93]], "Sn": [[9.88, 4.2, 0.69], [3.75, 7.83, 6.99], [6.97, 4.02, 5.95], [1.67, 3.73, 10.27], [9.22, 7.27, 6.03], [6.12, 8.47, 3.89], [9.45, 9.92, 7.93], [1.83, 4.74, 2.93], [5.05, 8.55, 9.89]]}}, "density": {"method": "The volume that VASP's r²SCAN+rVV10 gave after the learned potential's quench.", "known_error": "It was 4% from the measured density (root mean square) in 45 oxide glasses and dense films.", "g_per_cm3": 6.47}, "thermal_conductivity": {"method": "Calculated by the harmonic theory of Allen and Feldman, in r²SCAN+rVV10 without spin, by our plane-wave PAW DFT code. That relaxed the cell's atoms again at its volume, to 0.003 eV/Å, and found its force constants by perturbation theory, at 500 eV and Γ. They were interpolated to 4×4×4 wavevectors, with the long-ranged forces of the Born charges. A mode's diffusivity sums its couplings to the others by the heat flux, and we gave that sum's delta function a Gaussian's standard deviation of 1 meV, which is four spacings of the lower half of the modes. The modes have Bose–Einstein statistics, and the structure is frozen at every temperature. Anharmonicity, the long free paths of sound waves, any electrons' heat and a film's interfaces are left out.", "known_error": "It usually reads low, and it failed its check on films. For about 55 bulk oxide glasses at room temperature, it gave a median 0.8 of the measured value, and 0.65 to 1.1 for eight in ten. About a quarter of those were measured as diffusivities, which we multiplied by our own heat capacities. For 19 oxide and nitride films the median was 0.8 too, but that range was 0.5 to 1.6, and it predicted the changes between one laboratory's films no better than assuming none. In–Zn and In–Ga–Zn oxides read 0.45 to 0.75, and no oxide of Hf or Zr could be checked. Other temperatures are nearly unchecked, and the cold values can be much lower still, as Si₃N₄'s was at 100 K.", "at_300_k_w_per_m_k": 0.736, "along_x_y_and_z_at_300_k_w_per_m_k": [0.724, 0.719, 0.764], "by_temperature_w_per_m_k": {"100 K": 0.412, "150 K": 0.542, "200 K": 0.631, "250 K": 0.693, "300 K": 0.736, "400 K": 0.788, "500 K": 0.816, "600 K": 0.833}}, "dielectric_response": {"method": "Perturbation theory in r²SCAN+rVV10 by our DFT code, on a shifted 2×2×2 mesh, with the ions' part from the harmonic modes at Γ. One soft mode can dominate that part in a cell.", "known_error": "These weren't themselves checked against measurements. In 356 oxide cells both constants were a median 2% above those of a method in VASP, whose static constant erred by about 25% against measured oxides. That one was 1.6 to 1.8 times too high for five of nine films with much La or Zr, and only 0.4 to 0.6 of the four highest measured constants, those of Nb₂O₅, SrTa₂O₆, LaLuO₃ and a bismuth borate.", "electronic_dielectric_constant": 4.22, "static_dielectric_constant": 13.8, "mean_born_charges_e": {"In": 3.27, "O": -2.09, "Si": 3.29, "Sn": 4.06}}, "run_times": ["r²SCAN+rVV10 relaxation, perturbation theory with a field and Allen–Feldman sums in our DFT code (101 atoms): 746 s on 16 vCPUs (AMD EPYC)."]}